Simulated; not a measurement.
{"material": "amorphous Zn₀.₇Sc₀.₃O₀.₇N₀.₃ on 4H-SiC", "family": "amorphous insulators on GaN and silicon carbide", "design": {"channel": "4H-SiC", "host": "Zn", "guest": "Sc", "share": 0.3, "nitrogen": 0.3}, "what": "one cell of amorphous Zn₀.₇Sc₀.₃O₀.₇N₀.₃", "formula": "Sc20Zn47N20O47", "method": "Quenched from the melt with the learned potential PET-MAD, which also gave the vibrations, and relaxed with its cell in r²SCAN (our DFT code). The gap with vibrations is from one snapshot, so its difference from the gap at rest is noisy. A gap is at Γ. It passes over one filled level for every 20 anions, and up to as many empty ones that are spread over fewer than ten atoms. The optical permittivity is from r²SCAN in VASP.", "check_against_measurements": {"summary": "Barriers for holes were compared with 18 photoemission values from three groups, mostly of simple oxides on GaN. A change of insulator within one group's values was 0.63 eV off, against 1.03 eV for predicting no change, but among the metal oxides alone it was hardly better than predicting no change. Barriers for electrons failed the same check (1.6 eV off, no better than no change), and oxynitrides, the interface's own dipole and the other properties are unchecked.", "properties": {"barrier for holes": {"bar": "missed, with an error in a change of 0.63 eV, where 0.5 was allowed and predicting no change gives 1.03", "least_change_taken_as_resolved": "0.65 eV"}}, "failed": {"barrier for electrons": "an error in a change of 1.63 eV, against a bar of 0.50 and 1.60 for predicting no change"}}, "known_limit": "Against 12 measured cases on GaN and SiC, ten of this method's conduction edges were within about 0.8 eV, as often high as low. MgO's was about 3 eV too low, and that of an oxide of Al and Ti 1.5 eV too high. So a change in the barrier for electrons between insulators was no better than predicting none.", "caveats": ["By our own rule, a cell is partly crystallised if its cations' strongest Bragg peak is over half a perfect crystal's. Glassy ones have 0.15 to 0.4 of it, and some lie between.", "The hybrid's gaps of these glasses can miss those of real films by about 2 eV either way. Silica's is 9.9 eV against a measured 8.9 (Afanas'ev and Stesmans, 2000), and MgO's barriers on GaN are 2.3 eV for holes and 0.1 for electrons, against a measured 1.2 and 2.8 (Supardan and colleagues, 2019)."], "quench_ps": 15.0, "partly_crystallised": false, "density_g_cm3": 4.796, "optical_permittivity_zz": 4.895, "gap_ev": {"r2scan": 1.794, "hse06": 2.706, "dielectric_dependent_pbe0": 3.068, "dielectric_dependent_pbe0_with_vibrations": 2.801}, "cations": {"Sc": {"anions_around": 5.45, "median_bond_angstrom": 2.118}, "Zn": {"anions_around": 3.468, "median_bond_angstrom": 1.968}}, "largest_force_left_ev_angstrom": 0.03, "structure_from_learned_potential": {"lattice_angstrom": [[12.072, 0.0, 0.0], [0.0, 12.072, 0.0], [0.0, 0.0, 12.072]], "sites_fractional": [["O", 0.0631, 0.8957, 0.7113], ["Zn", 0.2183, 0.2784, 0.7717], ["O", 0.9234, 0.9971, 0.5328], ["O", 0.3788, 0.705, 0.6811], ["Zn", 0.7747, 0.7518, 0.082], ["O", 0.2666, 0.9239, 0.5747], ["Sc", 0.2649, 0.8821, 0.0421], ["Zn", 0.869, 0.588, 0.9656], ["Zn", 0.9185, 0.6196, 0.2177], ["O", 0.5949, 0.6714, 0.9448], ["Zn", 0.2852, 0.3309, 0.3205], ["N", 0.795, 0.597, 0.1075], ["N", 0.5205, 0.4266, 0.6052], ["N", 0.7011, 0.1351, 0.5305], ["Zn", 0.2028, 0.6203, 0.0597], ["O", 0.109, 0.3976, 0.8474], ["Zn", 0.0111, 0.754, 0.9911], ["Zn", 0.6686, 0.5094, 0.111], ["Zn", 0.6646, 0.9145, 0.2596], ["O", 0.895, 0.4376, 0.924], ["Sc", 0.9374, 0.9322, 0.1634], ["O", 0.881, 0.4906, 0.6883], ["Sc", 0.8781, 0.338, 0.1966], ["O", 0.6589, 0.5849, 0.4636], ["Zn", 0.5626, 0.3536, 0.7387], ["N", 0.2829, 0.4723, 0.0632], ["Zn", 0.4016, 0.9326, 0.4504], ["O", 0.6238, 0.0574, 0.1949], ["Sc", 0.3959, 0.534, 0.6589], ["O", 0.8861, 0.0802, 0.1057], ["N", 0.9641, 0.6652, 0.8476], ["O", 0.2148, 0.6285, 0.8839], ["Sc", 0.1036, 0.9569, 0.5496], ["Zn", 0.7207, 0.2653, 0.429], ["O", 0.4849, 0.1804, 0.0449], ["Zn", 0.559, 0.4441, 0.456], ["Zn", 0.955, 0.1769, 0.8454], ["Sc", 0.385, 0.3172, 0.067], ["Zn", 0.0018, 0.5085, 0.8009], ["Zn", 0.1573, 0.4086, 0.1505], ["Sc", 0.8401, 0.1221, 0.6356], ["Zn", 0.5619, 0.5121, 0.9135], ["O", 0.669, 0.4692, 0.7928], ["Zn", 0.041, 0.6953, 0.5116], ["Sc", 0.4159, 0.0629, 0.1658], ["Zn", 0.7058, 0.1532, 0.8535], ["O", 0.1879, 0.1564, 0.662], ["Zn", 0.9057, 0.8802, 0.6613], ["O", 0.449, 0.199, 0.6957], ["O", 0.7751, 0.3955, 0.5195], ["N", 0.4542, 0.7822, 0.4562], ["Sc", 0.1151, 0.7314, 0.7849], ["O", 0.2488, 0.7275, 0.3624], ["O", 0.6564, 0.8525, 0.1093], ["O", 0.3221, 0.5654, 0.5089], ["Zn", 0.5231, 0.3038, 0.2697], ["N", 0.2762, 0.4124, 0.6928], ["Zn", 0.6256, 0.7204, 0.8003], ["Zn", 0.1774, 0.9944, 0.3102], ["Zn", 0.2257, 0.1462, 0.9545], ["Zn", 0.0423, 0.47, 0.3758], ["Zn", 0.3614, 0.1381, 0.3864], ["N", 0.0724, 0.1151, 0.9181], ["Zn", 0.8739, 0.668, 0.7086], ["O", 0.9558, 0.2154, 0.5504], ["O", 0.101, 0.9215, 0.1915], ["O", 0.919, 0.7828, 0.2599], ["O", 0.4407, 0.0707, 0.5218], ["Zn", 0.0255, 0.3664, 0.9772], ["O", 0.8976, 0.7559, 0.563], ["Zn", 0.0794, 0.9731, 0.8511], ["O", 0.8222, 0.9872, 0.7363], ["Sc", 0.2855, 0.7312, 0.539], ["Zn", 0.6882, 0.9937, 0.4697], ["O", 0.074, 0.4042, 0.5257], ["N", 0.6036, 0.0358, 0.8929], ["Zn", 0.0119, 0.1608, 0.0639], ["O", 0.4221, 0.5329, 0.8334], ["Sc", 0.3753, 0.7918, 0.2701], ["O", 0.89, 0.8462, 0.0302], ["Zn", 0.4178, 0.5402, 0.1225], ["O", 0.1084, 0.0988, 0.4257], ["N", 0.0327, 0.3101, 0.1217], ["N", 0.5357, 0.4358, 0.0651], ["O", 0.4695, 0.6739, 0.1853], ["O", 0.7503, 0.2856, 0.1078], ["O", 0.0545, 0.6561, 0.1185], ["O", 0.2847, 0.0472, 0.0639], ["Zn", 0.6146, 0.2909, 0.0317], ["O", 0.1394, 0.8446, 0.9295], ["Zn", 0.7642, 0.1396, 0.191], ["N", 0.7043, 0.859, 0.4001], ["Zn", 0.7578, 0.4868, 0.378], ["Sc", 0.3295, 0.0639, 0.6566], ["Zn", 0.6795, 0.9471, 0.7761], ["O", 0.8948, 0.4706, 0.298], ["N", 0.3869, 0.2396, 0.2396], ["O", 0.3525, 0.0334, 0.8167], ["Sc", 0.8859, 0.8514, 0.4083], ["O", 0.5888, 0.2715, 0.8682], ["N", 0.3366, 0.994, 0.3141], ["O", 0.2935, 0.2603, 0.4724], ["O", 0.4327, 0.8954, 0.1383], ["N", 0.5629, 0.8534, 0.736], ["Zn", 0.9219, 0.3778, 0.5766], ["Sc", 0.9401, 0.1123, 0.4053], ["Sc", 0.1324, 0.2404, 0.5299], ["O", 0.3928, 0.8115, 0.9419], ["Zn", 0.3644, 0.6902, 0.8426], ["O", 0.039, 0.6311, 0.3662], ["Sc", 0.5171, 0.7706, 0.0581], ["Sc", 0.2706, 0.461, 0.879], ["Sc", 0.1046, 0.7567, 0.2645], ["N", 0.636, 0.3744, 0.3362], ["N", 0.8267, 0.2233, 0.7797], ["N", 0.3156, 0.2741, 0.9118], ["Zn", 0.4998, 0.8023, 0.6077], ["Sc", 0.7059, 0.5167, 0.6282], ["Zn", 0.4627, 0.9205, 0.8391], ["N", 0.1831, 0.4426, 0.3025], ["Zn", 0.6105, 0.7333, 0.4347], ["N", 0.1408, 0.6648, 0.6295], ["Zn", 0.8017, 0.379, 0.8105], ["Zn", 0.6349, 0.0059, 0.0415], ["Zn", 0.1716, 0.5072, 0.6099], ["O", 0.8794, 0.9925, 0.3138], ["Sc", 0.4559, 0.1626, 0.8743], ["Zn", 0.25, 0.5666, 0.3671], ["O", 0.8477, 0.2249, 0.3173], ["Zn", 0.5599, 0.151, 0.5934], ["Zn", 0.3786, 0.323, 0.5973], ["O", 0.2519, 0.755, 0.1485], ["O", 0.717, 0.6683, 0.6865], ["O", 0.0721, 0.8569, 0.4265]]}, "structure_after_r2scan": {"lattice_angstrom": [[12.095, -0.14, -0.074], [-0.14, 12.095, 0.185], [-0.074, 0.185, 11.849]], "sites_fractional": [["O", 0.0644, 0.8958, 0.7083], ["Zn", 0.2213, 0.2784, 0.7681], ["O", 0.9215, 0.9994, 0.528], ["O", 0.3838, 0.7094, 0.6785], ["Zn", 0.7598, 0.7263, 0.0679], ["O", 0.2657, 0.9249, 0.5698], ["Sc", 0.2761, 0.8807, 0.0282], ["Zn", 0.8741, 0.5739, 0.9772], ["Zn", 0.9168, 0.6192, 0.2248], ["O", 0.617, 0.6789, 0.9545], ["Zn", 0.2902, 0.338, 0.3238], ["N", 0.7941, 0.5751, 0.1193], ["N", 0.5253, 0.4328, 0.6015], ["N", 0.6976, 0.1411, 0.5265], ["Zn", 0.1997, 0.6187, 0.0633], ["O", 0.1114, 0.3942, 0.8417], ["Zn", 0.0082, 0.7535, 0.9887], ["Zn", 0.668, 0.4771, 0.156], ["Zn", 0.6597, 0.9154, 0.2642], ["O", 0.9036, 0.4262, 0.935], ["Sc", 0.9182, 0.9208, 0.1558], ["O", 0.8815, 0.4904, 0.6907], ["Sc", 0.8779, 0.3493, 0.1857], ["O", 0.6691, 0.5901, 0.4623], ["Zn", 0.5612, 0.3593, 0.7405], ["N", 0.2772, 0.4698, 0.0642], ["Zn", 0.3992, 0.9357, 0.4479], ["O", 0.6157, 0.0558, 0.1951], ["Sc", 0.4045, 0.5396, 0.6574], ["O", 0.8428, 0.0655, 0.0865], ["N", 0.9672, 0.6581, 0.8515], ["O", 0.2187, 0.6295, 0.8836], ["Sc", 0.1032, 0.9595, 0.5428], ["Zn", 0.7262, 0.2731, 0.4209], ["O", 0.4814, 0.1842, 0.0465], ["Zn", 0.5697, 0.4497, 0.4503], ["Zn", 0.9422, 0.1645, 0.8478], ["Sc", 0.3815, 0.3167, 0.0693], ["Zn", 0.0039, 0.5059, 0.8051], ["Zn", 0.1534, 0.3981, 0.1525], ["Sc", 0.8393, 0.1265, 0.63], ["Zn", 0.5718, 0.5198, 0.926], ["O", 0.6719, 0.4682, 0.8022], ["Zn", 0.038, 0.6984, 0.5114], ["Sc", 0.4292, 0.0582, 0.1635], ["Zn", 0.6991, 0.156, 0.8504], ["O", 0.1854, 0.1558, 0.6625], ["Zn", 0.9056, 0.8836, 0.6608], ["O", 0.4455, 0.201, 0.6938], ["O", 0.7737, 0.3958, 0.5215], ["N", 0.4537, 0.7858, 0.4494], ["Sc", 0.1157, 0.7313, 0.7848], ["O", 0.2428, 0.7298, 0.3614], ["O", 0.6684, 0.8484, 0.1172], ["O", 0.3226, 0.5702, 0.5084], ["Zn", 0.5228, 0.3167, 0.2676], ["N", 0.2852, 0.4168, 0.6957], ["Zn", 0.6332, 0.7282, 0.8022], ["Zn", 0.1774, 0.0008, 0.2911], ["Zn", 0.2112, 0.1462, 0.9633], ["Zn", 0.0462, 0.4704, 0.3824], ["Zn", 0.3614, 0.1411, 0.3818], ["N", 0.0586, 0.105, 0.9284], ["Zn", 0.8744, 0.6694, 0.7141], ["O", 0.9539, 0.2177, 0.5412], ["O", 0.0825, 0.9281, 0.1869], ["O", 0.9118, 0.7818, 0.262], ["O", 0.442, 0.0729, 0.5189], ["Zn", 0.0364, 0.3452, 0.9727], ["O", 0.8976, 0.7577, 0.5666], ["Zn", 0.074, 0.9715, 0.8494], ["O", 0.8358, 0.992, 0.7422], ["Sc", 0.2841, 0.735, 0.5378], ["Zn", 0.6814, 0.9983, 0.4727], ["O", 0.0767, 0.4039, 0.536], ["N", 0.6072, 0.0317, 0.8982], ["Zn", 0.9836, 0.1463, 0.0699], ["O", 0.4298, 0.5377, 0.8376], ["Sc", 0.3743, 0.7911, 0.2701], ["O", 0.8781, 0.8304, 0.0214], ["Zn", 0.4153, 0.5372, 0.1231], ["O", 0.1079, 0.1021, 0.4199], ["N", 0.0286, 0.2924, 0.1254], ["N", 0.5293, 0.4334, 0.0705], ["O", 0.4638, 0.6717, 0.1859], ["O", 0.7428, 0.2942, 0.1065], ["O", 0.0521, 0.6569, 0.1204], ["O", 0.2942, 0.0427, 0.0554], ["Zn", 0.6079, 0.2939, 0.0259], ["O", 0.1406, 0.8434, 0.9262], ["Zn", 0.7499, 0.148, 0.1944], ["N", 0.7036, 0.864, 0.4097], ["Zn", 0.7719, 0.4992, 0.3831], ["Sc", 0.3285, 0.0655, 0.6527], ["Zn", 0.6903, 0.9528, 0.7801], ["O", 0.9021, 0.4608, 0.3065], ["N", 0.388, 0.2458, 0.2437], ["O", 0.3574, 0.0251, 0.8123], ["Sc", 0.8814, 0.8554, 0.4097], ["O", 0.582, 0.267, 0.8654], ["N", 0.3335, 0.9971, 0.3081], ["O", 0.2943, 0.2598, 0.4755], ["O", 0.4401, 0.8926, 0.14], ["N", 0.5735, 0.8591, 0.7308], ["Zn", 0.9221, 0.3777, 0.5802], ["Sc", 0.9404, 0.1142, 0.3957], ["Sc", 0.1318, 0.2411, 0.5261], ["O", 0.4039, 0.8084, 0.9395], ["Zn", 0.3683, 0.6907, 0.8413], ["O", 0.0343, 0.6312, 0.3657], ["Sc", 0.5241, 0.7732, 0.0632], ["Sc", 0.2722, 0.4637, 0.8761], ["Sc", 0.1001, 0.7627, 0.2623], ["N", 0.6434, 0.3933, 0.3205], ["N", 0.8221, 0.2259, 0.7749], ["N", 0.3087, 0.2695, 0.9134], ["Zn", 0.504, 0.8078, 0.6034], ["Sc", 0.7101, 0.5174, 0.633], ["Zn", 0.4778, 0.9244, 0.8382], ["N", 0.1818, 0.4423, 0.3042], ["Zn", 0.6105, 0.7344, 0.4376], ["N", 0.1428, 0.6665, 0.6288], ["Zn", 0.8034, 0.3781, 0.8184], ["Zn", 0.6799, 0.9998, 0.0397], ["Zn", 0.1763, 0.5105, 0.6149], ["O", 0.8774, 0.9945, 0.3049], ["Sc", 0.4463, 0.1587, 0.8784], ["Zn", 0.2483, 0.5694, 0.3643], ["O", 0.8426, 0.2268, 0.3089], ["Zn", 0.5587, 0.1572, 0.5933], ["Zn", 0.3808, 0.3288, 0.5966], ["O", 0.2473, 0.7615, 0.1452], ["O", 0.7179, 0.6671, 0.6894], ["O", 0.0677, 0.8562, 0.4252]]}, "run_times": ["r²SCAN and HSE06 on the channel's crystal in our DFT code (8 atoms): 8 s on 16 vCPUs (Intel Xeon).", "melt, quench and vibrations of the glass with PET-MAD, 6 runs (134 atoms): 1,525 to 3,620 s each on 4 vCPUs (AMD EPYC, Intel Xeon).", "r²SCAN relaxation of the glass in our DFT code, 6 runs (134 atoms): 184 to 1,358 s each on 16 vCPUs (Intel Xeon).", "levels of the glass in our DFT code, once with HSE06 and twice with dielectric-dependent PBE0, 6 runs (134 atoms): 688 to 2,129 s each on 16 vCPUs (Intel Xeon).", "melt and quench of the insulator on the channel with PET-MAD, 10 runs (304 atoms): 713 to 1,803 s each on 16 vCPUs (AMD EPYC, Intel Xeon).", "r²SCAN relaxation of the stack in our DFT code, 10 runs (400 atoms): 413 to 1,052 s each on 16 vCPUs (AMD EPYC, Intel Xeon)."]}